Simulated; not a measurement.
{"formula": "C18H16FNO2S2", "space_group": "P-1", "property": "spin–orbit splittings at the band edges", "method": {"name": "r²SCAN with spin–orbit coupling", "program": "dft", "known_error": "In our tests on 11 semiconductors with no atom heavier than tellurium, r²SCAN's split-off energies were typically 5% under the measured ones (in Carrier and Wei, arXiv:cond-mat/0403409), while its gaps are usually too narrow, and its spin splittings have had only one test against measurement (Sakano et al., arXiv:1205.3005)."}, "notes": ["The bands, and so the gap, were made self-consistent with spin–orbit coupling, with no atom moved.", "The crystal has an inversion, which with time reversal keeps every level twofold, so no band's spins are split.", "Coordinates of k are in the reciprocal axes of the conventional cell.", "The remaining notes are on the crystal's structure and ground state.", "In a crystal of molecules, the gap in r²SCAN+rVV10 was typically 35 to 45% narrower than by G₀W₀ in our tests."], "structure": {"cell": {"a": 7.928, "b": 10.302, "c": 11.164, "alpha": 110.41, "beta": 103.88, "gamma": 101.14}, "sites": [["C", "2i", 0.0175, 0.3197, 0.083], ["C", "2i", 0.0402, 0.0325, 0.7503], ["C", "2i", 0.064, 0.6758, 0.0411], ["C", "2i", 0.0913, 0.7594, 0.8684], ["C", "2i", 0.1588, 0.0499, 0.3142], ["C", "2i", 0.2119, 0.3934, 0.1575], ["C", "2i", 0.2302, 0.5022, 0.4073], ["C", "2i", 0.2484, 0.7435, 0.1123], ["C", "2i", 0.256, 0.1061, 0.2451], ["C", "2i", 0.2517, 0.0719, 0.4464], ["C", "2i", 0.2607, 0.4655, 0.766], ["C", "2i", 0.2761, 0.8292, 0.9394], ["C", "2i", 0.3063, 0.4686, 0.2947], ["C", "2i", 0.3511, 0.819, 0.0599], ["C", "2i", 0.4399, 0.1846, 0.3064], ["C", "2i", 0.4352, 0.1486, 0.5085], ["C", "2i", 0.4547, 0.5101, 0.7757], ["C", "2i", 0.4714, 0.7941, 0.5616], ["H", "2i", 0.0166, 0.3822, 0.9171], ["H", "2i", 0.0319, 0.7686, 0.775], ["H", "2i", 0.0678, 0.1326, 0.7351], ["H", "2i", 0.0877, 0.0605, 0.8589], ["H", "2i", 0.1208, 0.9678, 0.7044], ["H", "2i", 0.0856, 0.4453, 0.3769], ["H", "2i", 0.187, 0.0871, 0.1412], ["H", "2i", 0.1794, 0.4961, 0.6926], ["H", "2i", 0.1793, 0.0254, 0.5001], ["H", "2i", 0.2087, 0.3475, 0.7289], ["H", "2i", 0.2416, 0.5162, 0.8631], ["H", "2i", 0.3067, 0.4801, 0.4899], ["H", "2i", 0.3084, 0.7388, 0.2078], ["H", "2i", 0.3588, 0.8922, 0.9025], ["H", "2i", 0.5145, 0.2283, 0.2524], ["H", "2i", 0.4937, 0.8378, 0.3903], ["O", "2i", 0.1556, 0.7037, 0.586], ["O", "2i", 0.162, 0.7298, 0.3727], ["N", "2i", 0.4914, 0.5207, 0.3295], ["S", "2i", 0.2391, 0.6909, 0.4818], ["S", "2i", 0.368, 0.3903, 0.0722], ["F", "2i", 0.4699, 0.1121, 0.869]], "relaxed_in": "r²SCAN+rVV10", "starting_structure": "a measured one from the Crystallography Open Database"}, "values": {"r²SCAN_gap_without_the_coupling_eV": 3.44, "r²SCAN_gap_with_the_coupling_eV": 3.44, "valence_top_at": "zone-boundary point k = (0.5, 0, −0.5)", "conduction_bottom_at": "near k = (−0.29, 0.29, 0.42)", "valence_spin_splitting_meV": 0, "valence_spin_splitting_coefficient_α_eV_Å": 0, "conduction_spin_splitting_meV": 0, "conduction_spin_splitting_coefficient_α_eV_Å": 0}, "ground_state": {"method": "r²SCAN+rVV10", "program": "dft", "energy_above_hull_meV_per_atom": 216, "magnetic_order": "none"}, "notes_on_the_results": {"notes": ["Without the coupling, neither edge is a threefold level that lies clear of the other bands, so no split-off energy is given.", "The remaining notes are on the crystal's structure and ground state.", "Its volume ends 8% smaller than in the measured structure from which it began. The calculation leaves out thermal and zero-point expansion."]}, "run_times": {"this_property": ["r²SCAN single point, 2 runs (80 atoms): 10 s (12 k-points) and 16 s (60 k-points) on 16 vCPUs (AMD EPYC).", "r²SCAN single point with band energies, 3 runs (80 atoms, 12 k-points): from 18 s (bands at 15 k-points) to 44 s (bands at 66 k-points) on 16 vCPUs, summing to 89 s.", "r²SCAN+SOC single point with band energies (80 atoms, 12 k-points, with a search for the band edges over many further k-points): 24 s on 16 vCPUs (AMD EPYC).", "Together these used 37 vCPU-minutes."]}}